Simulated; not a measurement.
{"formula": "Y2(CO3)3", "space_group": "I2_13", "property": "lattice thermal conductivity", "of": {"temperature_K": 300}, "method": {"name": "the phonons' Boltzmann equation with three-phonon, four-phonon and isotope scattering, and wave-like tunnelling between branches, on forces from r²SCAN", "program": "The DFT code, phono3py 4.13 and FourPhonon 1.3, with our own scripts for the force constants", "known_error": "In our tests near 300 K, some in PBEsol, crystals that were too anharmonic for this method or had imaginary modes came out at 0.3 to 4 times the measured value."}, "notes": ["The crystal is taken as perfectly ordered, and any mixing of its elements on one kind of site, as in a solid solution, would usually lower the conductivity, and greatly if their masses differ widely.", "An element's sites are numbered in the order in which the structure lists them.", "Wavevectors q are in the reciprocal axes of the conventional cell.", "The remaining notes are on the crystal's structure and ground state.", "The gap in r²SCAN is typically 20 to 30% too narrow, by our tests."], "caution": "Some of these results are doubtful; see the notes after them.", "values": {"conductivity_W_per_m_K": null}, "structure": {"cell": {"a": 9.12}, "sites": [["Y", "8a", 0.0281, 0.0281, 0.0281], ["C", "12b", 0.3371, 0, 0.25], ["O", "12b", 0.4778, 0, 0.25], ["O", "24c", 0.0032, 0.3723, 0.2694]], "relaxed_in": "r²SCAN", "starting_structure": "a guess, made by putting other elements into another crystal's structure, and relaxing or resizing it with learned potentials"}, "ground_state": {"method": "r²SCAN", "program": "dft", "energy_above_hull_meV_per_atom": 0, "magnetic_order": "none"}, "notes_on_the_results": {"notes": ["The conductivity isn't settled, since the calculation gives its phonons a mean width of 10.7% of their frequencies, which is too wide for the method, whose limit is 8%. That width may be the method's error, since the crystal has stiff bonds, with phonons up to 1602 cm⁻¹, and where such bonds swing, as in a molecular ion, this method can overstate four-phonon scattering. Without four-phonon scattering, whose calculated rates are unsure once they are so high, the mean width would be 4.3%. The fitted force constants give no imaginary phonon.", "The solution itself came to 0.75 W/(m K), as a mean over directions. That and the figures below may be far off, and count as no values. In our tests, crystals that were too anharmonic mostly came out at 0.4 to 0.9 times their measured conductivities, but CuI at 4 times. The force constants were fitted to the forces in 50 randomly displaced supercells, with Born charges found by perturbation theory with r²SCAN.", "The heat capacity is 1.88 MJ/(m³ K). In displacements as large as classical thermal motion's, the cubic forces are 13% of the harmonic ones. The strongest bonds set that figure, which says little of a loosely held atom. Over all the modes, most of which carry little heat, the phonons' widths are on average 10.7% of their frequencies, and would be 4.3% without four-phonon scattering. Four-phonon collisions make 46% of the scattering of those that carry the heat.", "Half of the heat is carried by phonons below 83 cm⁻¹, and nine tenths below 349, in a spectrum that reaches 1602 and whose widest gap runs from 1141 to 1478. Half is carried by free paths of over 0.70 nm, in modes that hold 4.5% of the heat capacity. Half is carried by phonons that are faster than 1.8 km/s, and half by those that live longer than 0.43 ps. These medians follow whichever modes still carry the heat, so more scattering can raise them.", "By frequency, in steps of 100 cm⁻¹ from zero, the shares of the heat are 55, 14, 13, 12, 0, 0, 0 and 4%, with 1% above 800. By branch, counted from the lowest at each wavevector, the first 6 carry 19, 17, 7, 4, 3 and 5%, and the other 78 together 46%.", "These are the 8 modes with the largest shares of the heat on this mesh of 125 wavevectors, each with its number of equivalent wavevectors, its frequency, speed and lifetime, and their joint share: branch 1 at q = (1/5, 1/5, 0), ×12, 26 cm⁻¹, 2.4 km/s, 2.4 ps, 12.8%; branch 2 at q = (1/5, 1/5, 0), ×12, 40 cm⁻¹, 2.5 km/s, 1.5 ps, 8.4%; branch 3 at q = (1/5, 1/5, 0), ×12, 55 cm⁻¹, 3.9 km/s, 0.39 ps, 5.2%; branch 2 at q = (2/5, 0, 0), ×6, 38 cm⁻¹, 2.5 km/s, 1.5 ps, 3.6%; branch 1 at q = (2/5, 0, 0), ×6, 35 cm⁻¹, 2.2 km/s, 1.7 ps, 3.2%; branch 2 at q = (2/5, 1/5, 1/5), ×24, 54 cm⁻¹, 2.1 km/s, 0.55 ps, 3.1%; branch 4 at q = (3/5, 0, 1/5), ×12, 73 cm⁻¹, 2.3 km/s, 0.55 ps, 1.7%; branch 6 at q = (2/5, 1/5, 1/5), ×24, 84 cm⁻¹, 1.9 km/s, 0.30 ps, 1.4%. The modes nearest Γ also stand for the longer waves that the mesh misses, so their shares, and those of the lowest frequencies, depend on the mesh. The four-phonon rates are sampled at random, so the lifetime and share of a mode that is scattered mostly that way can be far off.", "It would be 34% higher without four-phonon scattering, 1% higher with one isotope of each element, and the same by relaxation times, which treat every collision as resisting the flow. Tunnelling between modes gives 73% of it, or 0.55 W/(m K), which is left out of the shares of the heat above. Our own correction for the longest sound waves, which phono3py's mesh samples poorly, gives 4% of the conductivity. In grains of 100 nm, whose walls scatter every phonon, it is 0.75 W/(m K), or 100% as much. That includes 0.55 W/(m K) of tunnelling, which was calculated again with the walls' scattering added to the modes' widths. Of the heat in those grains, tunnelling aside, half is carried below 84 cm⁻¹ and nine tenths below 350, and the lowest three branches carry 42%. Tunnelling isn't calculated again for the mean values without four-phonon scattering and with one isotope of each element, but is held at 0.55 W/(m K).", "By the fitted force constants, the lowest optical mode at Γ is 58 cm⁻¹, with 86% of its kinetic energy on O (81% on O2) and 14% on C; and the lowest mode of the waves that double the cell, at N, is 49 cm⁻¹, with 69% of its kinetic energy on O (63% on O2), 19% on Y and 13% on C. A mode can be low because its atoms are heavy, so these shares needn't show which atom is held most loosely.", "At 300 K its phonons are strongly damped. Heat then also shifts their frequencies, which is left out, and can change the value by a third or more. The widths and the four-phonon share may be too high, and the conductivity too low, since the crystal has stiff bonds, with phonons up to 1602 cm⁻¹, and where such bonds swing, as in a molecular ion, this method can overstate four-phonon scattering.", "A separate calculation of its harmonic spectrum, by frozen waves, found no imaginary mode at its own wavevectors."]}, "run_times": {"this_property": ["Drawing of randomly displaced supercells: 3 s on 4 vCPUs (AMD EPYC).", "r²SCAN single point, 50 runs: from 7 s (84 atoms, 4 k-points) to 37 s (112 atoms, 4 k-points) on 16 vCPUs, summing to 11 min.", "r²SCAN single point, 4 runs: from 12 s to 18 s (both of those: 84 atoms, 2 k-points) on 4 vCPUs (AMD EPYC), summing to 56 s.", "r²SCAN DFPT permittivity and Born charges with their ground state (28 atoms, 3×3×3 k-mesh, further k-points of its own for the field's response): 14 s on 16 vCPUs (AMD EPYC).", "phono3py and FourPhonon, phonon Boltzmann transport with three-phonon scattering and randomly sampled four-phonon processes, after a fit of force constants to given forces (28 atoms, 125 three-phonon q-points): 91 s on 16 vCPUs (AMD EPYC).", "Together these used 3.4 vCPU-hours."]}}